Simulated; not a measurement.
{"formula": "Ag2SO4", "space_group": "Fddd", "property": "relaxed structure and ground state", "method": {"name": "PBE+D3", "program": "dft", "in_general": "The crystal is relaxed with density functional theory in a plane-wave PAW code, using PBE+D3, with spin. That is PBE, a GGA functional, with the D3(BJ) correction for dispersion forces. DFT starts from a learned potential's guess (PET-MAD or PET-OMat) where that lies near the starting structure, and from the starting structure too where the guess goes far. A few collinear magnetic orders are tried wherever a moment survives, and the relaxation keeps the starting symmetry unless such an order lowers it. All this is at 0 K, for perfectly ordered crystals, without zero-point energy, spin–orbit coupling or a Hubbard U."}, "values": {"volume_Å3_per_atom": 13.9, "density_g_per_cm3": 5.32, "formation_energy_eV_per_atom": -0.846, "band_gap_eV": 1.18, "least_direct_gap_eV": 1.44, "magnetic_order": "none"}, "structure": {"origin_choice": 2, "cell": {"a": 5.575, "b": 11.142, "c": 12.533}, "sites": [["Ag", "16f", 0.125, 0.4256, 0.125], ["S", "8a", 0.125, 0.125, 0.125], ["O", "32h", 0.0278, 0.296, 0.4443]], "relaxed_in": "PBE+D3", "starting_structure": "a measured one from the Crystallography Open Database", "before_relaxation": {"space_group": "Fddd", "origin_choice": 2, "cell": {"a": 5.796, "b": 10.224, "c": 12.667}, "sites": [["Ag", "16f", 0.125, 0.4437, 0.125], ["S", "8a", 0.125, 0.125, 0.125], ["O", "32h", 0.0192, 0.2888, 0.4429]]}}, "measured": ["Measured at an unlisted temperature: a = 5.796 Å, b = 10.224 Å and c = 12.667 Å (Brese et al., Journal of Solid State Chemistry, 1990; COD 1509700). The relaxed volume is 3.7% larger. In the measured cell, the relaxed fractional coordinates put every atom within 0.19 Å of its measured place."], "notes_on_the_results": {"notes": ["Relaxed Ag₂SO₄: space group Fddd, 14 atoms in the primitive cell, 13.90 Å³ per atom, 5.32 g/cm³", "Neighbours: Ag has 6 O (2 at 2.35, 2 at 2.51 and 2 at 2.75 Å) and 2 Ag at 3.01 Å. S has 4 O at 1.50 Å. O has 1 S at 1.50 Å and 3 Ag (1 at 2.35, 1 at 2.51 and 1 at 2.75 Å).", "Formation energy: −0.846 eV per atom, from fcc Ag (space group Fm-3m), orthorhombic S₈ (space group Fddd) and O₂ molecules.", "Magnetism: no moments. No lower state came from starting with parallel or opposed spins.", "Band gap (PBE+D3): 1.18 eV, indirect, from a point near k = (0, 0, 0.83) to Γ. The least direct gap is 1.44 eV, at Γ. Here k is in the reciprocal axes of the conventional cell."]}, "run_times": {"this_calculation": ["PBE+D3 single point, 4 runs (14 atoms): from 6 s (32 k-points, light settings) to 21 s (4×4×4 k-mesh, spin-polarised) on 4 vCPUs (Intel Xeon), summing to 51 s.", "PBE+D3 relaxation, 2 runs (14 atoms): 16 s (4×4×4 k-mesh, 8 steps) and 19 s (48 k-points, 2 steps) on 4 vCPUs (Intel Xeon).", "PBE+D3 single point with band energies, 3 runs (14 atoms, 48 k-points): from 10 s (bands at 9 k-points) to 18 s (bands at 57 k-points) on 4 vCPUs (Intel Xeon), summing to 41 s.", "s-dftd3, D3 dispersion energies at several volumes (14 atoms): 2 s on 4 vCPUs (Intel Xeon).", "Together these used 8.6 vCPU-minutes."]}}